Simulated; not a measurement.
{"formula": "RbEu(SeO4)2", "space_group": "C2/m", "property": "electric field gradients and quadrupole couplings", "method": {"name": "r²SCAN", "program": "dft", "known_error": "In our tests on 74 crystals, none a known magnet or with a U, 83 quadrupole couplings lay typically 10% from the measured ones, but small ones can be far off, and in four salts with nearly degenerate d orbitals Fe's Mössbauer splittings were mostly 1.6 to 3 times too large."}, "notes": ["The gradients are for atoms at rest. Vzz is the tensor's principal value of largest size. A coupling is the size of eQVzz/h, for the isotope's tabulated quadrupole moment Q (Stone, IAEA, INDC(NDS)-0833, 2021). A site's number counts its element's sites in the structure's order.", "Spin–orbit coupling is left out, which can move the gradients at and beside Eu. In our tests it moved some heavy elements' by next to nothing, and Bi's in Bi₂Se₃ by over half.", "The gradients are those of the magnetic state, whose order, uneven filling of the orbitals or slight distortion can give a site a gradient or an asymmetry that the structure's symmetry forbids. Where it makes a site's atoms differ, the largest is given. An NQR line leaves out the hyperfine field of that order, which would split it.", "The remaining notes are on the crystal's structure and ground state.", "r²SCAN puts Eu's filled 4f levels too high, which narrows the gap of a compound of divalent Eu or closes it, and its volume can be 5% too small. It also binds trivalent Eu too weakly, by about 0.6 eV for each Eu atom beyond its usual error, in our test against measurement.", "Beside the open 4f shell of trivalent Ce, Eu or Yb, the gap in r²SCAN usually opens at the 4f levels, and was 4 to 8 times too narrow in our tests on five oxides.", "r²SCAN can choose the wrong magnetic order, or give one to a crystal that really has none."], "caution": "The crystal's structure or ground state is in some doubt; see the notes after the results.", "structure": {"cell": {"a": 8.916, "b": 5.832, "c": 8.615, "beta": 93.6}, "sites": [["Rb", "2a", 0, 0, 0], ["Eu", "2c", 0, 0, 0.5], ["Se", "4i", 0.3785, 0, 0.7194], ["O", "4i", 0.2498, 0, 0.5729], ["O", "4i", 0.3116, 0, 0.8893], ["O", "8j", 0.0165, 0.2695, 0.3025]], "relaxed_in": "r²SCAN", "starting_structure": "a guess, made by putting other elements into another crystal's structure, and relaxing or resizing it with learned potentials"}, "values": {"sites": {"Rb": {"Vzz_1e21_V_per_m2": -3.46, "asymmetry": 0.15, "Vzz_axis": "at 36° to its shortest bond (to O)", "isotope": "87Rb", "quadrupole_coupling_size_MHz": 11.2, "highest_NQR_line_MHz": 5.6}, "Eu": {"Vzz_1e21_V_per_m2": null}, "Se": {"Vzz_1e21_V_per_m2": -5.6, "asymmetry": 0.27}, "O1": {"Vzz_1e21_V_per_m2": 16.5, "asymmetry": 0.12, "isotope": "17O", "quadrupole_coupling_size_MHz": 10.2, "highest_NQR_line_MHz": 3.06}, "O2": {"Vzz_1e21_V_per_m2": 18.1, "asymmetry": 0.03, "isotope": "17O", "quadrupole_coupling_size_MHz": 11.2, "highest_NQR_line_MHz": 3.36}, "O3": {"Vzz_1e21_V_per_m2": 16.5, "asymmetry": 0.05, "isotope": "17O", "quadrupole_coupling_size_MHz": 10.2, "highest_NQR_line_MHz": 3.07}}}, "ground_state": {"method": "r²SCAN", "program": "dft", "energy_above_hull_meV_per_atom": 0, "magnetic_order": "ferromagnetic", "kind_of_order_is_decided_in_this_method": false}, "notes_on_the_results": {"notes": ["In 10²¹ V/m², Vzz comes out as −7.39 (asymmetry 0.21) at Eu. That isn't given as a value, since the f shell isn't half full, and this calculation can't be relied on for which of its orbitals are filled.", "The remaining notes are on the crystal's structure and ground state.", "Its Eu has a moment of about 6 μB, which marks it as trivalent, or nearly so. The real trivalent ion has no moment in its ground state, since its orbital moment, which is left out here, cancels its spin. r²SCAN also puts its one empty majority-spin 4f level at or just above the Fermi level, which closes any real gap or makes it far too narrow.", "The magnetic order is undecided, since the lowest states are too close to rank with confidence."]}, "run_times": {"this_property": ["r²SCAN single point with electric field gradients (12 atoms, 196 k-points, spin-polarised): 23 s on 16 vCPUs (AMD EPYC)."]}}